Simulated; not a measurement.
{"formula": "CaY2In2", "space_group": "P4/mbm", "property": "plasma frequency and Fermi velocity", "method": {"name": "r²SCAN", "program": "The DFT code and BoltzTraP2 26.3.1", "known_error": "In our tests on 28 metals, its plasma frequencies missed the measured ones by 13% in the median and were mostly too high, most of all in the magnets Fe and FeSn, at 1.7 and 2.6 times the measured."}, "notes": ["BoltzTraP2 interpolated the bands from 195 irreducible k-points. The sums over the Fermi surface are at 300 K, without spin–orbit coupling. The plasma frequency is Drude's, unscreened. All electrons are taken to have one mean free path λ, which isn't calculated. Correlations that make electrons heavier are left out.", "These are the figures of the magnetic order that is given, and can change much with that order.", "The remaining notes are on the crystal's structure and ground state.", "r²SCAN can give a metal moments that are too large, or that the real one lacks, and can choose the wrong order."], "values": {"plasma_frequency_eV": 2.65, "rms_fermi_velocity_1e5_m_per_s": 3.76, "resistivity_times_mean_free_path_1e-16_ohm_m2": 28.8, "lowest_plasma_frequency_eV": 1.74, "highest_plasma_frequency_eV": 3.86, "resistivity_times_mean_free_path_along_best_axis_1e-16_ohm_m2": 14.7, "resistivity_times_mean_free_path_along_worst_axis_1e-16_ohm_m2": 55.8, "spin_polarisation_of_current_percent": -4}, "structure": {"cell": {"a": 8.481, "c": 4.09}, "sites": [["Ca", "2a", 0, 0, 0], ["Y", "4h", 0.1727, 0.6727, 0.5], ["In", "4g", 0.3749, 0.8749, 0]], "relaxed_in": "r²SCAN", "starting_structure": "a calculated one from the Alexandria database"}, "ground_state": {"method": "r²SCAN", "program": "dft", "energy_above_hull_meV_per_atom": 40, "magnetic_order": "ferromagnetic", "kind_of_order_is_decided_in_this_method": false}, "notes_on_the_results": {"notes": ["The plasma frequency is 1.74 eV in the ab plane and 3.86 along c, with a root mean square of 2.65.", "The resistivity times λ is 55.8 × 10⁻¹⁶ Ω m² in the ab plane and 14.7 along c, with a harmonic mean of 28.8.", "The mean plasma frequency is 1.83 eV for the majority spin and 1.91 eV for the minority spin, which add in squares. In these sums the two spins have 0.28 and 0.28 states per eV and atom, with root-mean-square velocities of 3.68 and 3.84 × 10⁵ m/s. With one relaxation time, the current's spin polarisation is 4%, in favour of the minority spin."]}, "run_times": {"this_property": ["r²SCAN single point with band energies, 5 runs (10 atoms, 288 k-points, spin-polarised): from 22 s (bands at 40 k-points) to 48 s (bands at 320 k-points) on 16 vCPUs (AMD EPYC), summing to 2.7 min.", "BoltzTraP2, band interpolation and Boltzmann transport, 3 runs (10 atoms): from 7 s (15 bands, 40 irreducible k-points) to 7 s (17 bands, 195 irreducible k-points) on 4 vCPUs (AMD EPYC), summing to 21 s.", "Together these used 44 vCPU-minutes."]}}